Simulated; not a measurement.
{"formula": "Nb2Ru2SbAs", "space_group": "Pm", "property": "Mössbauer parameters", "of": {"nucleus": "99Ru"}, "method": {"name": "r²SCAN", "program": "dft", "known_error": "In our tests its isomer shifts missed 11 measured ones by 0.06 mm/s on average, of a range of 1.9."}, "notes": ["The parameters are for atoms at rest. Velocities are for the γ ray of 89.4 keV. The coupling is eQVzz, for the excited level's tabulated quadrupole moment Q of +231 mb (Stone, IAEA, INDC(NDS)-0833, 2021). A site's number counts its element's sites in the structure's order.", "The isomer shift is against Ru metal, from the density at the nucleus by a straight line that is fitted to the measured shifts of 11 sites. Four of those are complex ions, which we calculated in salts of our own choice. We haven't compared this nucleus's calculated couplings with measured ones.", "Spin–orbit coupling is left out, which can move the gradients at and beside Sb. In our tests it moved some heavy elements' by next to nothing, and Bi's in Bi₂Se₃ by over half.", "Where the asymmetry is near 1, the signs and Vzz's axis say little."], "caution": "Some of these results are doubtful; see the notes after them.", "structure": {"cell": {"a": 10.482, "b": 4.277, "c": 10.493, "beta": 109.49}, "sites": [["Nb", "1a", 0, 0, 0], ["Nb", "1a", 0.2433, 0, 0.7522], ["Nb", "1a", 0.4949, 0, 0.4888], ["Nb", "1a", 0.7491, 0, 0.2467], ["Nb", "1b", 0.1216, 0.5, 0.3649], ["Nb", "1b", 0.369, 0.5, 0.1232], ["Nb", "1b", 0.6265, 0.5, 0.8766], ["Nb", "1b", 0.87, 0.5, 0.6216], ["Ru", "1a", 0.2432, 0, 0.9994], ["Ru", "1a", 0.4974, 0, 0.7479], ["Ru", "1a", 0.741, 0, 0.4911], ["Ru", "1a", 0.9996, 0, 0.2431], ["Ru", "1b", 0.1196, 0.5, 0.6282], ["Ru", "1b", 0.3698, 0.5, 0.3642], ["Ru", "1b", 0.6282, 0.5, 0.1275], ["Ru", "1b", 0.8774, 0.5, 0.8774], ["Sb", "1a", 0.4969, 0, 0.9992], ["Sb", "1a", 0.7475, 0, 0.7467], ["Sb", "1a", 0.997, 0, 0.4957], ["Sb", "1b", 0.3703, 0.5, 0.6204], ["As", "1a", 0.2467, 0, 0.2459], ["As", "1b", 0.1215, 0.5, 0.8746], ["As", "1b", 0.6215, 0.5, 0.3699], ["As", "1b", 0.8737, 0.5, 0.1225]], "relaxed_in": "r²SCAN", "starting_structure": "a calculated one from the Open Quantum Materials Database"}, "values": {"sites": {"Ru1": {"isomer_shift_mm_per_s": -0.22, "quadrupole_coupling_mm_per_s": -0.05, "Vzz_1e21_V_per_m2": -0.69, "asymmetry": 0.53, "Vzz_axis": "at 45° to its shortest bond (to Nb)"}, "Ru2": {"isomer_shift_mm_per_s": -0.2, "quadrupole_coupling_mm_per_s": 0.07, "Vzz_1e21_V_per_m2": 0.89, "asymmetry": 0.02, "Vzz_axis": "along its bonds to Nb and Sb"}, "Ru3": {"isomer_shift_mm_per_s": -0.21, "quadrupole_coupling_mm_per_s": 0.04, "Vzz_1e21_V_per_m2": 0.5, "asymmetry": 0.2, "Vzz_axis": "at 33° to its shortest bond (to Nb)"}, "Ru4": {"isomer_shift_mm_per_s": -0.22, "quadrupole_coupling_mm_per_s": 0.05, "Vzz_1e21_V_per_m2": 0.65, "asymmetry": 0.46, "Vzz_axis": "along b"}, "Ru5": {"isomer_shift_mm_per_s": -0.2, "quadrupole_coupling_mm_per_s": 0.08, "Vzz_1e21_V_per_m2": 1.02, "asymmetry": 0.07, "Vzz_axis": "along c (along its bonds to As and Nb)"}, "Ru6": {"isomer_shift_mm_per_s": -0.21, "quadrupole_coupling_mm_per_s": 0.04, "Vzz_1e21_V_per_m2": 0.54, "asymmetry": 0.27, "Vzz_axis": "at 72° to its shortest bond (to Nb)"}, "Ru7": {"isomer_shift_mm_per_s": -0.22, "quadrupole_coupling_mm_per_s": 0.08, "Vzz_1e21_V_per_m2": 1.06, "asymmetry": 0.98}, "Ru8": {"isomer_shift_mm_per_s": -0.22, "quadrupole_coupling_mm_per_s": -0.06, "Vzz_1e21_V_per_m2": -0.73, "asymmetry": 0.36, "Vzz_axis": "along its bonds to As and Nb"}}, "mean_isomer_shift_mm_per_s": -0.21}, "ground_state": {"method": "r²SCAN", "program": "dft", "energy_above_hull_meV_per_atom": 18, "magnetic_order": "none"}, "notes_on_the_results": {"notes": ["At Ru7 the asymmetry is so near 1 that the quadrupole coupling and Vzz have no sign.", "By Löwdin's projections, Ru2's d orbitals hold 7.56 electrons, and dxy + dx²−y² − (dxz + dyz)/2 − dz² is +0.01, with z along the axis of Vzz; Ru5's d orbitals hold 7.53 electrons, and dxy + dx²−y² − (dxz + dyz)/2 − dz² is +0.02, with z along the axis of Vzz; Ru7's d orbitals hold 7.50 electrons, and dxy + dx²−y² − (dxz + dyz)/2 − dz² is −0.01, with z along the axis of Vzz. These counts move charge from anions to cations, so they compare only between sites with like neighbours, and to about 0.03 electron. A positive imbalance makes Vzz more positive, but uneven p orbitals, which aren't counted, often outweigh it.", "The remaining notes are on the crystal's structure and ground state.", "In r²SCAN, a gap as narrow as this crystal's is often half the real one, or less."]}, "run_times": {"this_property": ["r²SCAN single point with electric field gradients (24 atoms, 84 k-points): 35 s on 16 vCPUs (AMD EPYC).", "r²SCAN single point (24 atoms, 84 k-points): 41 s on 16 vCPUs (AMD EPYC).", "Together these used 20 vCPU-minutes."]}}